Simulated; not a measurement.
{"formula": "SrLaCoMnO6", "space_group": "Cm", "property": "Bader charges", "method": {"name": "r²SCAN+U (U = 2.3 eV on Co and 1.7 eV on Mn), with Bader's analysis of the density", "program": "our DFT code", "known_error": "In our tests on over 100 crystals, our DFT code's and VASP's mean charges of an element differed by 0.01 e in the median, and by about 0.3 e at most, in perchlorates, where our DFT code's match a calculation with all the electrons."}, "notes": ["Sites are numbered by element in the order of the structure's list, and are given only where an element's atoms differ by 0.05 e or more.", "A Bader charge is not an oxidation state: in a salt it's usually smaller, and in an alloy it also counts how the atoms share the space.", "Our own script averages the atoms' charges, and gives any maximum of the density on a bond between two like atoms of a non-metal or metalloid to those atoms.", "The remaining notes are on the crystal's structure and ground state.", "In our tests on oxides, the gap in r²SCAN with a U missed measured ones by 0.5 eV on average, and was about as often too wide as too narrow.", "r²SCAN+U can choose the wrong magnetic order, or give one to a crystal that really has none.", "With a U, an order of the d orbitals can distort a crystal far more than it really does."], "values": {"mean_charges_e": {"Sr": 1.62, "La": 2.17, "Co": 1.75, "Mn": 1.99, "O": -1.25}, "charges_of_unlike_sites_e": {"O1": -1.22, "O2": -1.23, "O3": -1.27, "O4": -1.27}, "mean_basin_volumes_Å3": {"Sr": 14.9, "La": 17.2, "Co": 7.2, "Mn": 6.5, "O": 11.5}}, "structure": {"cell": {"a": 9.308, "b": 5.502, "c": 5.547, "beta": 126.2}, "sites": [["Sr", "2a", 0, 0, 0], ["La", "2a", 0.4992, 0, 0.4943], ["Co", "2a", 0.2497, 0, 0.7506], ["Mn", "2a", 0.7498, 0, 0.2503], ["O", "2a", 0.0009, 0, 0.5443], ["O", "2a", 0.4989, 0, 0.9449], ["O", "4b", 0.2237, 0.2607, 0.4689], ["O", "4b", 0.2761, 0.2529, 0.0386]], "relaxed_in": "r²SCAN+U (U = 2.3 eV on Co and 1.7 eV on Mn)", "starting_structure": "a calculated one from the Alexandria database"}, "ground_state": {"method": "r²SCAN+U", "program": "our DFT code", "energy_above_hull_meV_per_atom": 0, "magnetic_order": "antiferromagnetic", "kind_of_order_is_decided_in_this_method": false}, "notes_on_the_results": {"notes": ["The remaining notes are on the crystal's structure and ground state.", "The crystal's relaxation began in space group F-43m with 10 atoms in the primitive cell, and didn't keep that symmetry."]}, "run_times": {"this_property": ["Our DFT code, r²SCAN+U single point with Bader charges (40 atoms, 96 k-points, spin-polarised): 2.3 min on 16 vCPUs (AMD EPYC)."]}}